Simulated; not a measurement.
{"formula": "Sr3AuGa", "space_group": "C2/m", "property": "Mössbauer parameters", "of": {"nucleus": "197Au"}, "method": {"name": "r²SCAN", "program": "dft", "known_error": "Those of linear gold(I) were 11 to 38% too small, and those of square-planar gold(III) up to 1.9 mm/s off, most of all where the measured one is near zero. These runs use the DFT code's usual PAW data, as the ground state did."}, "notes": ["The hyperfine field rests on the calculated magnetic order, leaves out its orbital and dipolar parts, which can be as large, and isn't given as a value. It has hardly been tested at this nucleus, and may be several times off.", "Spin–orbit coupling is left out, which can move the gradients at and beside Au. In our tests it moved some heavy elements' by next to nothing, and Bi's in Bi₂Se₃ by over half.", "The gradients are those of the magnetic state, whose order, uneven filling of the orbitals or slight distortion can give a site a gradient or an asymmetry that the structure's symmetry forbids.", "Where the asymmetry is near 1, the signs and Vzz's axis say little.", "The line was fitted to shifts from −1.47 to +2.45 mm/s, so one outside that range may be further off."], "caution": "The crystal's structure or ground state is in some doubt; see the notes after the results.", "values": {"sites": {"Au": {"isomer_shift_mm_per_s": null, "quadrupole_splitting_mm_per_s": -1.03, "Vzz_1e21_V_per_m2": -8.84, "asymmetry": 0.81, "Vzz_axis": "at 72° to its shortest bond (to Sr)", "contact_hyperfine_field_T": null}}}, "structure": {"cell": {"a": 22.516, "b": 4.303, "c": 7.516, "beta": 99.71}, "sites": [["Sr", "4i", 0.0111, 0, 0.2415], ["Sr", "4i", 0.1796, 0, 0.1309], ["Sr", "4i", 0.3614, 0, 0.3599], ["Au", "4i", 0.4282, 0, 0.0009], ["Ga", "4i", 0.2415, 0, 0.5815]], "relaxed_in": "r²SCAN", "starting_structure": "a calculated one from the Alexandria database"}, "ground_state": {"method": "r²SCAN", "program": "dft", "energy_above_hull_meV_per_atom": 66, "magnetic_order": "ferromagnetic", "kind_of_order_is_decided_in_this_method": false}, "notes_on_the_results": {"notes": ["The parameters are for atoms at rest. Velocities are for the γ ray of 77.3 keV. The splitting has the sign of eQVzz, for the ground level's tabulated quadrupole moment Q of +547 mb (Stone, IAEA, INDC(NDS)-0833, 2021).", "At Au the isomer shift comes out as +7.06 mm/s.", "At Au the calculation gives a contact hyperfine field of −1.6 T, counted as positive along the crystal's net spin moment.", "By Löwdin's projections in the DFT code, Au's d orbitals hold 9.70 electrons, and dxy + dx²−y² − (dxz + dyz)/2 − dz² is 0.00, with z along the axis of Vzz. These counts move charge from anions to cations, so they compare only between sites with like neighbours, and to about 0.03 electron. A positive imbalance makes Vzz more positive, but uneven p orbitals, which aren't counted, often outweigh it.", "The isomer shift is against a source in Pt, from the density at the nucleus by a straight line that is fitted to the measured shifts of 12 sites. It misses those by nearly a fifth of their range, so the shift isn't given as a value.", "The remaining notes are on the crystal's structure and ground state.", "The magnetic order is undecided, since no order with opposed spins was tried. DFT often gives a metal weak moments that the real one lacks, so this one's may not be real."]}, "run_times": {"this_property": ["r²SCAN single point with electric field gradients (10 atoms, 1,200 k-points, spin-polarised): 3.7 min on 16 vCPUs (Intel Xeon).", "r²SCAN single point with electric field gradients on a coarser k-mesh as a check (10 atoms, 560 k-points, spin-polarised): 3.2 min on 16 vCPUs (Intel Xeon).", "r²SCAN single point (10 atoms, 288 k-points, spin-polarised): 8.2 min on 16 vCPUs (AMD EPYC).", "Together these used 4.0 vCPU-hours."]}}